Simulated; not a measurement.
{"property": "core-level binding energies and their shifts (XPS)", "surface": "Mo(110), with half a layer of O in threefold hollows (2×1)", "species": "GaEt3 (triethylgallium), after a reaction on the surface. It is split into C4H10Ga (bonded to the surface's O) and C2H5 (bonded to the surface's Mo). Within the adsorbate 1 Ga–C bond opened.", "structure_from": "r²SCAN+rVV10 in our DFT code relaxed it, after a search with a learned potential. That search was for the whole adsorbate and met this product on the way, so other products may lie lower, and the barrier to it wasn't calculated. In that functional it lies at -2.08 eV from the clean slab and the free adsorbate.", "series": ["Core levels of the products of the adsorption of GaEt3 on metals with adsorbed O, changing the metal, with its usual cover of O", "Core levels of the products of the adsorption of GaEt3 on the metals, nitrides and oxides that meet in selective deposition, changing the surface"], "slab": "The slab was cut from the bulk crystal, with 4 atomic layers. The lowest 2 are held at the bulk's places. Here its cell has 64 Mo, 8 O, Ga, 6 C and 15 H in all, on 1.12 nm², which makes 0.89 of the added species per nm². The pattern of O is borrowed from W(110).", "definition": "A binding energy is the energy that takes one electron out of that atom's core shell, with the other electrons relaxed and the nuclei held, as in the main line of an X-ray photoelectron spectrum (XPS). It counts from the Fermi level. For a shift from a gas, the clean face's work function is added. A shift is this line less the other, so that a positive one is a higher binding energy. Its initial-state part is the change in the depth of the shell's Kohn–Sham level without a hole, and its final-state part is the rest, which is negative where the hole is better screened. Satellites, multiplets and vibrations are left out.", "method": "Plane-wave PAW DFT in VASP 6.6.1, in r²SCAN, RPBE and PBEsol, all on that one structure, with a cutoff of 450 eV, real-space projectors, Gaussian smearing of 0.15 eV, a Γ-centred 3×3 mesh, and the Coulomb kernel cut off across the vacuum. The PAW files are Mo_sv, O, Ga_d, C and H. Each energy is the difference of two self-consistent total energies, with and without the hole (ΔSCF). The hole is spherical and has no spin, and the rest of the core is frozen. The runs have no spin. The electron goes to the Fermi level. Our own classical correction, for a charge and its mirror image with the calculated dipole, takes out the repulsion of the hole's periodic images. Charges are Bader's, from critic2, and count the hole's own. They're only a rough guide to a shift, since a hole makes its atom's basin swell, and the border between two atoms of one element moves easily. So a species' gain of Bader electrons overstates what the hole draws from the slab, most of all where its atom is bonded to the surface. A bond here is a distance within about 0.4 Å of the sum of two covalent radii.", "scale": "The calculation gives only differences, so each functional is made to match one measured line of each element, which no shift depends on: Ga 2p3/2 at 1116.4 eV from the Fermi level in gallium (as given by the X-Ray Data Booklet); C 1s at 290.84 eV in CH4 gas (as given by Wang and Chong, 2025); Mo 3d5/2 at 227.9 eV from the Fermi level in molybdenum (as given by the X-Ray Data Booklet); O 1s at 539.9 eV in H2O gas (as given by Ozaki et al., 2016).", "known_errors": "Our lab check was on faces of metals, clean and with atoms or small molecules. r²SCAN missed 19 measured shifts of the substrate's own top atoms by 0.07 eV on average, or 20% of their mean size (RPBE by 0.06 eV and PBEsol by 0.06 eV), and by 0.1 at most, and had the right sign in 15 of the 15 of 0.2 eV or more. It missed 34 binding energies by 0.20 eV on average, or 0.05% (RPBE by 0.26 eV and PBEsol by 0.27 eV), and by 0.7 at most. In a change of those from one species or surface to another it missed by 0.29 eV, or 23% of the changes' mean size. That met our own marks. It had no case like this one, with such a species on this sort of substrate, so these values' errors may be larger. The scale of Ga is set in a metallic crystal, and carries over to other materials less well. On such scales r²SCAN's binding energies of gases were off from measurements by -0.1 to +0.1 eV for Sn, -1.2 to -0.3 eV for Ti, -1.1 to -0.3 eV for Cr, +0.3 to +0.4 eV for Fe and +0.2 to +0.9 eV for Co (at most 0.3%), and no other element was tested. A distance between such a line and another element's has that error too, and shifts between like compounds should be surer. On the molecules by which we chose the PAW files, r²SCAN's shifts differed on average from those of all-electron PySCF, whose whole core relaxes, by 0.04 eV for Ga (2%; 4 molecules; 0.29 eV in the final-state part alone), 0.05 eV for C (1%; 10 molecules; 0.03 eV in the final-state part alone), 0.17 eV for Mo (3%; 4 molecules; 0.04 eV in the final-state part alone) and 0.03 eV for O (2%; 8 molecules; 0.05 eV in the final-state part alone). In tests on Al, Cu or Ru, a line moved by 0.02 eV on average and 0.07 at most with the holes twice as far apart, at the same coverage (6 holes, in PBEsol); by 0.01 eV on average and 0.02 at most with a finer k-mesh (6 holes, in PBEsol); by 0.04 eV on average and 0.14 at most with a cutoff of 600 eV and exact projectors (6 holes, in r²SCAN). At the top of a tall species the holes' distance moved one by 0.11 eV. No thicker slab of a metal was tested. No shift of a surface species from a free molecule was checked against measurements, and such a one also has the error of the face's vacuum level. The lines are for this coverage, and include the field of the species in the other cells. In three PBEsol tests outside metals, a quarter of the coverage moved a line by 0.14 to 0.37 eV, or 14 to 27% of the species' change to the vacuum level. A line also depends on its structure: bonds 0.02 Å shorter moved one molecule's Hf 4f by 0.22 eV.", "substrate": {"about": "Its own lines are of a hole in a supercell of 64 atoms of the bulk crystal, at the slab's calculated lattice. The scales' crystals have lattices of their own, so even a pure metal's line can differ a little from the one that sets its scale.", "binding_energy_eV": {"Mo 3d5/2": {"r²SCAN": 227.9, "RPBE": 227.9, "PBEsol": 227.9}}, "clean_face's_work_function_eV": {"r²SCAN": 5.09, "RPBE": 4.9, "PBEsol": 5.16}, "work_function_with_the_species_in_r²SCAN_eV": 4.18}, "lines": [{"line": "Ga 2p3/2", "atom": "Ga1", "which_is": "Ga in C4H10Ga, bonded to 2 C, and to 2 O of the surface", "atoms_like_it_with_itself": 1, "bond_lengths_ang": {"C": [1.96, 1.96], "surface O": [2.02, 2.03]}, "height_over_the_clean_face's_outermost_heavy_atom_ang": 1.7, "binding_energy_eV": {"r²SCAN": 1117.32, "RPBE": 1117.25, "PBEsol": 1117.16}, "shifts": [{"from": "free GaEt3's Ga bonded to 3 C", "eV": {"r²SCAN": -0.35, "RPBE": -0.46, "PBEsol": -0.34}, "initial-state_part_in_r²SCAN_eV": 1.39, "final-state_part_in_r²SCAN_eV": -1.74}], "in_r²SCAN": {"bader_charge_without_and_with_the_hole_e": [1.41, 1.68], "species'_gain_of_bader_electrons_with_the_hole": 0.48, "correction_for_the_hole's_images_already_included_eV": -0.06}}, {"line": "C 1s", "atom": "C2", "which_is": "C in C2H5, bonded to 2 H and C, and to 2 Mo of the surface", "atoms_like_it_with_itself": 1, "bond_lengths_ang": {"H": [1.1, 1.1], "C": [1.52], "surface Mo": [2.3, 2.43]}, "height_over_the_clean_face's_outermost_heavy_atom_ang": 0.9, "binding_energy_eV": {"r²SCAN": 283.57, "RPBE": 283.66, "PBEsol": 283.75}, "shifts": [{"from": "free GaEt3's C bonded to 2 H, C and Ga", "eV": {"r²SCAN": -0.82, "RPBE": -0.89, "PBEsol": -0.7}, "initial-state_part_in_r²SCAN_eV": 1.86, "final-state_part_in_r²SCAN_eV": -2.68}], "in_r²SCAN": {"bader_charge_without_and_with_the_hole_e": [-0.44, -1.19], "species'_gain_of_bader_electrons_with_the_hole": 0.6, "correction_for_the_hole's_images_already_included_eV": -0.01}}, {"line": "C 1s", "atom": "C3", "which_is": "C in C4H10Ga, bonded to 2 H, C and Ga", "atoms_like_it_with_itself": 2, "bond_lengths_ang": {"H": [1.09, 1.1], "C": [1.53], "Ga": [1.96]}, "height_over_the_clean_face's_outermost_heavy_atom_ang": 2.6, "binding_energy_eV": {"r²SCAN": 284.0, "RPBE": 284.07, "PBEsol": 284.08}, "shifts": [{"from": "free GaEt3's C bonded to 2 H, C and Ga", "eV": {"r²SCAN": -0.39, "RPBE": -0.47, "PBEsol": -0.38}, "initial-state_part_in_r²SCAN_eV": 1.32, "final-state_part_in_r²SCAN_eV": -1.71}], "in_r²SCAN": {"bader_charge_without_and_with_the_hole_e": [-0.39, -1.15], "species'_gain_of_bader_electrons_with_the_hole": 0.38, "correction_for_the_hole's_images_already_included_eV": -0.14}}, {"line": "C 1s", "atom": "C4", "which_is": "C in C2H5, bonded to 3 H and C", "atoms_like_it_with_itself": 1, "bond_lengths_ang": {"H": [1.09, 1.09, 1.1], "C": [1.52]}, "height_over_the_clean_face's_outermost_heavy_atom_ang": 1.7, "binding_energy_eV": {"r²SCAN": 284.25, "RPBE": 284.29, "PBEsol": 284.24}, "shifts": [{"from": "free GaEt3's C bonded to 3 H and C", "eV": {"r²SCAN": -0.98, "RPBE": -1.08, "PBEsol": -0.95}, "initial-state_part_in_r²SCAN_eV": 1.31, "final-state_part_in_r²SCAN_eV": -2.29}], "in_r²SCAN": {"bader_charge_without_and_with_the_hole_e": [-0.01, -1.13], "species'_gain_of_bader_electrons_with_the_hole": 0.45, "correction_for_the_hole's_images_already_included_eV": -0.05}}, {"line": "C 1s", "atom": "C5", "which_is": "C in C4H10Ga, bonded to 3 H and C", "atoms_like_it_with_itself": 2, "bond_lengths_ang": {"H": [1.09, 1.09, 1.09], "C": [1.53]}, "height_over_the_clean_face's_outermost_heavy_atom_ang": 3.0, "doubt": "With a hole in every cell the work function is under 2 eV, so the species probably draws too many electrons. In one such test, putting the holes twice as far apart cut those by 30%, and the line by 0.11 eV.", "binding_energy_eV": {"r²SCAN": 284.9, "RPBE": 285.0, "PBEsol": 284.87}, "shifts": [{"from": "free GaEt3's C bonded to 3 H and C", "eV": {"r²SCAN": -0.32, "RPBE": -0.38, "PBEsol": -0.31}, "initial-state_part_in_r²SCAN_eV": 1.15, "final-state_part_in_r²SCAN_eV": -1.47}], "in_r²SCAN": {"bader_charge_without_and_with_the_hole_e": [0.08, -1.1], "species'_gain_of_bader_electrons_with_the_hole": 0.34, "correction_for_the_hole's_images_already_included_eV": -0.22}}, {"line": "Mo 3d5/2", "atom": "Mo6", "which_is": "surface Mo bonded to O and 10 Mo, and to C of the species", "atoms_like_it_with_itself": 1, "bond_lengths_ang": {"O": [2.07], "Mo": "2.56 to 3.25", "species C": [2.3]}, "height_over_the_clean_face's_outermost_heavy_atom_ang": -1.0, "binding_energy_eV": {"r²SCAN": 228.18, "RPBE": 228.13, "PBEsol": 228.12}, "shifts": [{"from": "the substrate's own line", "eV": {"r²SCAN": 0.28, "RPBE": 0.23, "PBEsol": 0.23}, "initial-state_part_in_r²SCAN_eV": 0.36, "final-state_part_in_r²SCAN_eV": -0.08}], "in_r²SCAN": {"bader_charge_without_and_with_the_hole_e": [0.59, 0.13], "correction_for_the_hole's_images_already_included_eV": 0.0}}, {"line": "O 1s", "atom": "O7", "which_is": "surface O bonded to 3 Mo, and to Ga of the species", "atoms_like_it_with_itself": 2, "bond_lengths_ang": {"Mo": [2.08, 2.09, 2.21], "species Ga": [2.03]}, "height_over_the_clean_face's_outermost_heavy_atom_ang": 0.2, "binding_energy_eV": {"r²SCAN": 530.62, "RPBE": 530.66, "PBEsol": 530.9}, "in_r²SCAN": {"bader_charge_without_and_with_the_hole_e": [-1.21, -0.81], "range_of_the_like_atoms'_initial-state_shifts_from_this_one_eV": [0.0, 0.14], "correction_for_the_hole's_images_already_included_eV": -0.01}}, {"line": "Mo 3d5/2", "atom": "Mo8", "which_is": "surface Mo bonded to 2 O and 10 Mo, and to C of the species", "atoms_like_it_with_itself": 1, "bond_lengths_ang": {"O": [2.04, 2.21], "Mo": "2.56 to 3.23", "species C": [2.43]}, "height_over_the_clean_face's_outermost_heavy_atom_ang": -1.0, "binding_energy_eV": {"r²SCAN": 228.37, "RPBE": 228.32, "PBEsol": 228.32}, "shifts": [{"from": "the substrate's own line", "eV": {"r²SCAN": 0.47, "RPBE": 0.42, "PBEsol": 0.42}, "initial-state_part_in_r²SCAN_eV": 0.56, "final-state_part_in_r²SCAN_eV": -0.09}], "in_r²SCAN": {"bader_charge_without_and_with_the_hole_e": [0.7, 0.24], "correction_for_the_hole's_images_already_included_eV": 0.0}}], "agreement_of_the_functionals": {"shifts_whose_sign_they_agree_on": 7, "shifts_whose_sign_they_disagree_on": 0, "their_mean_span": "0.10 eV, or 19% of the shifts' mean size"}, "clean_face's_top_atoms'_binding_energies_in_r²SCAN_eV": ["O bonded to 3 Mo, 0.0 Å deep: 530.12", "Mo bonded to 2 O and 10 Mo, 1.1 Å deep: 228.29", "Mo bonded to O and 10 Mo, 1.2 Å deep: 228.05", "Mo bonded to 14 Mo, 3.4 Å deep: 228.01"], "structure": {"about": "In Å, with z along the outward normal. The atoms with lines are numbered, and the rest of the species and the slab's nearest atoms follow.", "cell_ang": [[10.891, 0.0, 0.0], [-3.63, 10.268, 0.0], [0.0, 0.0, 23.0]], "atoms": ["Ga1 0.00 0.00 0.00", "C2 1.63 3.44 -0.74", "C3 1.73 0.25 0.88", "C4 1.70 4.75 0.04", "C5 2.26 -1.10 1.38", "Mo6 2.78 3.15 -2.71", "O7 -0.33 1.31 -1.51", "Mo8 0.22 3.10 -2.70", "H 1.06 5.53 -0.39", "H 1.35 4.61 1.07", "H 2.72 5.14 0.07", "H 2.43 2.75 -0.41", "H 0.72 2.91 -0.44", "H 2.33 -1.83 0.56", "H 3.25 -1.01 1.81", "H 1.61 -1.53 2.14", "H 1.66 0.97 1.70", "H 2.43 0.67 0.15", "C -1.85 -0.74 2.15", "C -1.76 -0.59 0.63", "H -1.15 -1.48 2.52", "H -1.63 0.20 2.66", "H -2.85 -1.05 2.46", "H -2.51 0.13 0.26", "H -2.00 -1.54 0.13", "O 0.56 -1.12 -1.58", "O -1.24 4.05 -1.64", "O 4.28 4.07 -1.63", "Mo 1.08 0.53 -2.83", "Mo -1.77 0.68 -2.89", "O 3.34 6.64 -1.69", "Mo 1.87 5.80 -2.85", "Mo 3.69 0.67 -2.85", "Mo -0.74 5.67 -2.79", "Mo 1.97 1.88 -5.03", "Mo 1.07 4.41 -5.01", "Mo 3.81 4.42 -4.99", "Mo -0.75 1.85 -5.01", "Mo 5.63 3.11 -2.79", "Mo -2.64 3.22 -2.85", "O 1.49 -3.65 -1.66", "O 5.13 1.47 -1.66", "Mo 4.74 5.66 -2.80", "Mo -1.64 4.41 -4.99", "Mo 6.40 8.34 -2.87", "Mo 4.70 1.87 -4.99", "O 2.38 9.17 -1.67", "Mo 3.83 8.24 -2.80", "Mo 2.02 -2.03 -2.77"]}, "run_times": ["the ground state of a slab in VASP, in PBEsol and then RPBE and then r²SCAN (94 atoms): 3,369 s on 16 vCPUs (Intel Xeon).", "a core hole of a slab in VASP, in PBEsol and then RPBE and then r²SCAN, 8 runs (94 atoms): 2,884 to 5,088 s each on 16 vCPUs (AMD EPYC, Intel Xeon)."]}